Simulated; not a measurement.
{"formula": "Ta5S8", "space_group": "C2/m", "property": "one free layer's structure and bands, and the energy to peel it off the crystal", "method": {"name": "r²SCAN+rVV10", "program": "dft", "known_error": "Layers with moments or a Hubbard U are all but untested against measurement, and in our tests of r²SCAN+rVV10 on others its exfoliation energies lay within the wide scatter of measurements for three crystals and 35% under the one measurement for a fourth, and of gapless layers only graphene has been compared, whose work function it put 0.3 eV too low."}, "notes": ["The layer's values leave out spin–orbit coupling.", "The free layer keeps the order of spins that it has within the crystal, and no other was tried.", "r²SCAN can give a metal moments that the real one lacks, so the layer's may be false, and so may the bands that it has with them.", "The shortest contact between the crystal's layers is S–S.", "The layer was relaxed with about 14 Å of vacuum between its images, keeping its symmetry, and wasn't tested for distortions or unstable vibrations. Its cell is converged to about 0.3% by its stress, with any steps made between relaxations in fixed cells.", "The space group and the ground state are the bulk crystal's, as are the sizes of the errors in the later notes, though their warnings about the method hold for the layer too."], "caution": "The crystal's structure or ground state is in some doubt; see the notes after the results.", "structure": {"free_layer": {"layer_group_in_its_standard_setting": "p2/m11", "cell": {"a": 5.747, "b": 6.522, "gamma": 90.0}, "columns": ["element", "x", "y", "height_Å", "moment_within_its_sphere_μB"], "atoms": [["Ta", 0.9896, 0.0, -3.218, 0.0], ["Ta", 0.9896, 0.5, -3.218, 0.0], ["Ta", 0.4816, 0.25, -3.192, 0.0], ["Ta", 0.4816, 0.75, -3.192, 0.0], ["Ta", 0.0, 0.0, 0.0, 0.23], ["Ta", 0.0, 0.5, 0.0, -0.23], ["Ta", 0.5184, 0.25, 3.192, 0.0], ["Ta", 0.5184, 0.75, 3.192, 0.0], ["Ta", 0.0104, 0.0, 3.218, 0.0], ["Ta", 0.0104, 0.5, 3.218, 0.0], ["S", 0.3183, 0.0, -4.774, 0.0], ["S", 0.3183, 0.5, -4.774, 0.0], ["S", 0.8175, 0.25, -4.754, 0.0], ["S", 0.8175, 0.75, -4.754, 0.0], ["S", 0.3197, 0.0, -1.586, 0.0], ["S", 0.3197, 0.5, -1.586, 0.0], ["S", 0.8131, 0.25, -1.568, 0.0], ["S", 0.8131, 0.75, -1.568, 0.0], ["S", 0.187, 0.25, 1.568, 0.0], ["S", 0.187, 0.75, 1.568, 0.0], ["S", 0.6803, 0.0, 1.586, 0.0], ["S", 0.6803, 0.5, 1.586, 0.0], ["S", 0.1825, 0.25, 4.754, 0.0], ["S", 0.1825, 0.75, 4.754, 0.0], ["S", 0.6817, 0.0, 4.774, 0.0], ["S", 0.6817, 0.5, 4.774, 0.0]], "relaxed_in": "r²SCAN+rVV10"}, "bulk_crystal": {"cell": {"a": 25.487, "b": 3.261, "c": 5.747, "beta": 102.03}, "sites": [["Ta", "2a", 0, 0, 0], ["Ta", "4i", 0.1293, 0, 0.1302], ["Ta", "4i", 0.3717, 0, 0.3631], ["S", "4i", 0.0637, 0, 0.7393], ["S", "4i", 0.1914, 0, 0.8587], ["S", "4i", 0.3093, 0, 0.6411], ["S", "4i", 0.4371, 0, 0.7548]], "relaxed_in": "r²SCAN+rVV10", "starting_structure": "a calculated one from the Materials Project"}}, "values": {"exfoliation_energy_meV_per_Å2": 27.0, "exfoliation_energy_meV_per_atom": 39, "layer_band_gap_eV": 0.0, "layer_states_at_fermi_level_per_eV_per_atom": 0.21, "layer_work_function_eV": 5.96, "layer_magnetic_order": "antiferromagnetic", "layer_thickness_between_outermost_nuclei_Å": 9.55, "layer_strain_when_freed_percent": 0.0, "layer_spacing_in_the_crystal_Å": 12.46, "shortest_contact_between_layers_Å": 3.49}, "ground_state": {"method": "r²SCAN+rVV10", "program": "dft", "energy_above_hull_meV_per_atom": 35, "magnetic_order": "antiferromagnetic"}, "notes_on_the_results": {"notes": ["The cell given is the layer's magnetic one, with 2 times the area of its chemical cell.", "The remaining notes are on the crystal's structure and ground state.", "The crystal lies 35 meV per atom above another structure of this formula, one built by analogy with a form of Nb₄VS₈, in space group P6_3/mmc.", "Only some starts reach its moments, and DFT often gives such a metal moments that the real one lacks, so this one's may not be real.", "Spin–orbit coupling takes the ground state's largest spin moment from 0.18 to 0.12 μB."]}, "run_times": {"this_property": ["r²SCAN+rVV10 single point, 11 runs (26 atoms, spin-polarised): from 64 s (90 k-points, cell with vacuum) to 4.3 min (540 k-points) on 16 vCPUs (AMD EPYC), summing to 32 min.", "r²SCAN+rVV10 relaxation in a fixed cell, 3 runs (26 atoms, 90 k-points, spin-polarised, cell with vacuum, 4 steps): 64 to 68 s each on 16 vCPUs (AMD EPYC), summing to 3.3 min.", "r²SCAN+rVV10 single point with band energies (26 atoms, 90 k-points, bands at 88 k-points, spin-polarised, cell with vacuum): 2.1 min on 16 vCPUs (AMD EPYC).", "Together these used 10 vCPU-hours."]}}